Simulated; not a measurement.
{"formula": "YAgIn5", "space_group": "P4/mmm", "property": "relaxed structure and formation energy", "method": {"name": "r²SCAN", "program": "dft", "known_error": "On alloys and other crystals with few anions or none in our tests, it missed measured formation enthalpies by 0.05 eV per atom and volumes by 1.5% on average. Its competing phases and elements may have used any of our builds. Put on one zero, their energies agreed within 0.13 meV per atom in nine of ten, but about one magnetic run in fifty ended in another state."}, "notes": ["A learned potential took the relaxation's first steps, and DFT finished it. No distortion of lower symmetry was looked for, except any that an order of spins or orbitals brings, so the crystal may be unstable against one.", "The hull is built from a list of measured and predicted phases of these elements, in the same method. Most of those were relaxed by a learned potential and then loosely by DFT, which in a few left the potential's cell as it was.", "In our tests the cohesive energies of 22 transition metals missed by 0.4 eV per atom on average, and a compound carries its elements' errors in proportion.", "The states at the Fermi level are averaged over about 0.1 eV.", "A label such as In1 counts that element's sites, in the structure's order.", "The formation energy is relative to hcp Y (ferromagnetic in r²SCAN, unlike the real metal; the moments lower that metal by about 40 meV per Y atom), fcc Ag and tetragonal In.", "Our list of phases has no other structure of this formula, so none was compared."], "values": {"formation_energy_eV_per_atom": -0.292, "energy_above_hull_meV_per_atom": 38, "cohesive_energy_eV_per_atom": 3.0, "band_gap_eV": 0.0, "states_at_fermi_level_per_eV_per_atom": 0.39, "unenhanced_sommerfeld_coefficient_mJ_per_K2_per_mol_of_atoms": 0.91, "density_g_per_cm3": 7.43, "volume_Å3_per_atom": 24.6, "magnetic_order": "none", "dimensions_of_bonding": 3, "is_polar": false, "nearest_neighbours_Å": {"Ag–In": 2.87, "In–In": 3.09, "Y–In": 3.23}, "neighbours": {"Y": "12 In (8 at 3.23 and 4 at 3.42 Å)", "Ag": "8 In at 2.87 Å [cube]", "In1": "8 In at 3.23 Å and 4 Y at 3.42 Å [cuboctahedron]", "In2": "2 Ag at 2.87 Å, 7 In (1 at 3.09, 2 at 3.23 and 4 at 3.42 Å) and 2 Y at 3.23 Å"}, "shortest_distances_of_other_pairs_Å": {"Y–Ag": 3.69}, "lowest_mixture_of_other_formulas": [{"formula": "YIn3", "space_group": "Pm-3m", "share_of_atoms": 0.571, "formation_energy_eV_per_atom": -0.528, "structure_is_from": "the Materials Project"}, {"formula": "AgIn2", "space_group": "Fm-3m", "share_of_atoms": 0.429, "formation_energy_eV_per_atom": -0.066, "structure_is_by_analogy": true}], "energy_above_that_mixture_meV_per_atom": 38}, "structure": {"cell": {"a": 4.831, "c": 7.379}, "sites": [["Y", "1a", 0, 0, 0], ["Ag", "1b", 0, 0, 0.5], ["In", "1c", 0.5, 0.5, 0], ["In", "4i", 0, 0.5, 0.2906]], "relaxed_in": "r²SCAN", "before_relaxation": {"source": "a calculated one from the Alexandria database", "space_group": "P4/mmm", "cell": {"a": 4.819, "c": 7.593}, "sites": [["Y", "1a", 0, 0, 0], ["Ag", "1b", 0, 0, 0.5], ["In", "1c", 0.5, 0.5, 0], ["In", "4i", 0, 0.5, 0.2894]]}}, "notes_on_the_results": {"notes": ["The AgIn₂ in the mixture lies 19 meV per atom below a measured form, which is in space group I4/mcm (COD 1509415).", "No moments survive from a start with parallel spins."]}, "run_times": {"relaxation_and_ground_state": ["The learned potential PET-MAD, first guess at the structure, which DFT may not use (7 atoms): 8 s on 4 vCPUs (AMD EPYC).", "r²SCAN single point, 4 runs (7 atoms): from 6 s (192 k-points, light settings) to 12 s (500 k-points) on 4 vCPUs (AMD EPYC), summing to 35 s.", "r²SCAN relaxation (7 atoms, 216 k-points, 6 steps): 16 s on 4 vCPUs (AMD EPYC).", "r²SCAN relaxation (7 atoms, 500 k-points, 5 steps): 9 s on 16 vCPUs (AMD EPYC).", "r²SCAN single point with band energies (7 atoms, 256 k-points, bands at 144 k-points): 14 s on 4 vCPUs (AMD EPYC).", "Together these used 7.3 vCPU-minutes."]}}